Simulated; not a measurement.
{"formula": "ScHfTaO6", "space_group": "P4_2nm", "property": "orbital make-up of the electronic states", "method": {"name": "r²SCAN, with Löwdin's projections of the states", "program": "our DFT code", "known_error": "In our tests on 61 crystals, our DFT code and VASP agreed within 0.05 eV on a centre and 1 point on a share nine times in ten, but another choice of orbitals often changes a share by 10 to 60% of itself, and typically moves a centre by 0.1 eV, or by 0.3 for an early metal's d and 0.7 for a metal's p."}, "notes": ["Our DFT code projects the states on free atoms' orbitals, made orthogonal by Löwdin's method, and our own script averages over energy, so counts and shares are approximate.", "A shell's centre is the mean energy of the middle 80% of its filled states, over all its element's atoms, and its marks are the means around their 10% and 90% points. Its count includes its share of the bonds, so a formally empty shell has one too.", "What a shell has below the lowest energy that is counted, as in the 2s bands of N, O and F, is left out, so its count can be short.", "Energies are from the valence-band top, and states are counted down to −12 eV. A shell may have gaps between its marks, so its centre is a mean and needn't be a level. Weight in a distant band can pull a mark far out, and the centre too.", "The shares of the highest filled and the lowest empty state are means over any states that are degenerate with them. Those within 0.3 eV can differ, since a flatter band nearby can outweigh that state.", "The rest of the states lies in shells that aren't named, such as most elements' outer s, or in no orbital, as between the atoms. Most metals' empty p shells aren't projected on, so their neighbours' counts and shares take in part of that weight.", "The d shell of Sc is wide enough to take in part of the neighbours' states, so its weight in the filled states can be too high.", "These states are calculated without spin–orbit coupling, which would split Hf 5d and Ta 5d.", "The remaining notes are on the crystal's structure and ground state.", "In a wide-gap oxide of Ti, V, Nb, Ta, Mo or W, the gap in r²SCAN is typically 0 to 15% below the measured edge of absorption, by our tests."], "values": {"filled_shells": {"Sc 3d": {"electrons_per_atom": 1.1, "centre_eV": -2.99, "lower_mark_eV": -4.6, "upper_mark_eV": -1.3}, "Hf 5d": {"electrons_per_atom": 1.6, "centre_eV": -3.48, "lower_mark_eV": -4.8, "upper_mark_eV": -1.6}, "Ta 5d": {"electrons_per_atom": 2.3, "centre_eV": -3.96, "lower_mark_eV": -4.9, "upper_mark_eV": -2.1}, "O 2p": {"electrons_per_atom": 4.9, "centre_eV": -2.48, "lower_mark_eV": -4.6, "upper_mark_eV": -0.9}}, "shares_within_0.3_eV_of_the_valence_band_top_percent": {"O 2p": 99, "the rest": 1}, "shares_within_0.3_eV_of_the_conduction_band_bottom_percent": {"Ta 5d": 51, "Sc 3d": 20, "Hf 5d": 15, "O 2p": 10, "the rest": 4}, "shares_of_the_highest_filled_state_percent": {"O 2p": 99}, "shares_of_the_lowest_empty_state_percent": {"Ta 5d": 55, "Hf 5d": 21, "Sc 3d": 18, "O 2p": 5, "the rest": 1}}, "structure": {"cell": {"a": 4.789, "c": 9.481}, "sites": [["Sc", "2a", 0, 0, 0], ["Hf", "2a", 0, 0, 0.3329], ["Ta", "2a", 0, 0, 0.6671], ["O", "4c", 0.1904, 0.1904, 0.5073], ["O", "4c", 0.1931, 0.1931, 0.8248], ["O", "4c", 0.2046, 0.2046, 0.1698]], "relaxed_in": "r²SCAN", "starting_structure": "a calculated one from the Alexandria database"}, "ground_state": {"method": "r²SCAN", "program": "our DFT code", "energy_above_hull_meV_per_atom": 29, "magnetic_order": "none"}, "run_times": {"this_property": ["Our DFT code, r²SCAN single point with density of states (18 atoms, 108 k-points, 864-point k-mesh for the density of states): 36 s on 16 vCPUs (AMD EPYC)."]}}